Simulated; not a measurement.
{"formula": "AcBiOSe2", "space_group": "P4/nmm", "property": "spin–orbit splittings at the band edges", "method": {"name": "r²SCAN with spin–orbit coupling", "program": "dft", "known_error": "In our tests on 11 semiconductors with no atom heavier than tellurium, r²SCAN's split-off energies were typically 5% under the measured ones (in Carrier and Wei, arXiv:cond-mat/0403409), while its gaps are usually too narrow, and its spin splittings have had only one test against measurement (Sakano et al., arXiv:1205.3005)."}, "notes": ["The bands, and so the gap, were made self-consistent with spin–orbit coupling, with no atom moved.", "The crystal has an inversion, which with time reversal keeps every level twofold, so no band's spins are split.", "Coordinates of k are in the reciprocal axes of the conventional cell.", "The remaining notes are on the crystal's structure and ground state.", "The ground state's two gaps alone don't show whether spin–orbit coupling has inverted the bands.", "Without spin–orbit coupling, the gap in r²SCAN+rVV10 of a compound of Pb, Bi or Po can be far wider than the real one, as it is in PbTe and Bi₂Te₃.", "With spin–orbit coupling a gap in r²SCAN+rVV10 is usually too narrow, unless the bands are inverted, so it needn't be nearer the real one than the gap without."], "caution": "Some of these results are doubtful; see the notes after them.", "values": {"r²SCAN_gap_without_the_coupling_eV": 0.83, "r²SCAN_gap_with_the_coupling_eV": 0.27, "valence_top_at": "Γ", "conduction_bottom_at": "near k = (0.47, 0, 0)", "valence_spin_splitting_meV": 0, "valence_spin_splitting_coefficient_α_eV_Å": 0, "conduction_spin_splitting_meV": 0, "conduction_spin_splitting_coefficient_α_eV_Å": 0}, "structure": {"origin_choice": 2, "cell": {"a": 4.199, "c": 14.741}, "sites": [["Bi", "2c", 0.25, 0.25, 0.3719], ["Ac", "2c", 0.25, 0.25, 0.912], ["O", "2a", 0.75, 0.25, 0], ["Se", "2c", 0.25, 0.25, 0.1942], ["Se", "2c", 0.25, 0.25, 0.6032]], "relaxed_in": "r²SCAN+rVV10", "starting_structure": "a calculated one from the Alexandria database"}, "ground_state": {"method": "r²SCAN+rVV10", "program": "dft", "energy_above_hull_meV_per_atom": 0, "magnetic_order": "none"}, "notes_on_the_results": {"notes": ["In so narrow a gap the coupling may have inverted the bands, which this calculation doesn't check.", "Without the coupling, neither edge is a threefold level that lies clear of the other bands, so no split-off energy is given."]}, "run_times": {"this_property": ["r²SCAN single point, 2 runs (10 atoms): 16 s (32 k-points) and 18 s (243 k-points) on 4 vCPUs.", "r²SCAN single point with band energies (10 atoms, 128 k-points, bands at 79 k-points): 13 s on 16 vCPUs (Intel Xeon).", "r²SCAN single point with band energies, 2 runs (10 atoms, 128 k-points): 18 s (bands at 16 k-points) and 23 s (bands at 21 k-points) on 4 vCPUs.", "r²SCAN+SOC single point with band energies (10 atoms, 64 k-points, with a search for the band edges over many further k-points): 5.0 min on 16 vCPUs (Intel Xeon).", "Together these used 88 vCPU-minutes."]}}